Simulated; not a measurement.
{"formula": "Gd6Al2SiS14", "space_group": "P3", "property": "Mössbauer parameters", "of": {"nucleus": "155Gd"}, "method": {"name": "r²SCAN", "program": "dft", "known_error": "In our tests its isomer shifts missed 17 measured ones by 0.02 mm/s on average, of a range of 0.7."}, "notes": ["The parameters are for atoms at rest. Velocities are for the γ ray of 86.5 keV. The coupling is eQVzz, for the ground level's tabulated quadrupole moment Q of +1270 mb (Stone, IAEA, INDC(NDS)-0833, 2021). A site's number counts its element's sites in the structure's order.", "The isomer shift is against a source in SmPd₃, from the density at the nucleus by a straight line that is fitted to the measured shifts of 17 sites. Thirteen of those sites are in closely related silicides, and none is in an oxide. In our tests on three metals, Vzz was 0.4 to 1.6 times the measured one.", "Spin–orbit coupling is left out, which can move the gradients at and beside Gd. In our tests it moved some heavy elements' by next to nothing, and Bi's in Bi₂Se₃ by over half.", "The gradients are those of the magnetic state, whose order, uneven filling of the orbitals or slight distortion can give a site a gradient or an asymmetry that the structure's symmetry forbids.", "Where the asymmetry is near 1, the signs and Vzz's axis say little.", "The remaining notes are on the crystal's structure and ground state.", "The gap in r²SCAN is typically 20 to 30% too narrow, by our tests.", "r²SCAN can choose the wrong magnetic order, or give one to a crystal that really has none."], "caution": "The crystal's structure or ground state is in some doubt; see the notes after the results.", "values": {"sites": {"Gd1": {"isomer_shift_mm_per_s": 0.59, "quadrupole_coupling_mm_per_s": -5.64, "Vzz_1e21_V_per_m2": -12.8, "asymmetry": 0.72, "Vzz_axis": "at 35° to its shortest bond (to S)"}, "Gd2": {"isomer_shift_mm_per_s": 0.58, "quadrupole_coupling_mm_per_s": 5.48, "Vzz_1e21_V_per_m2": 12.4, "asymmetry": 0.92, "Vzz_axis": "at 54° to its shortest bond (to S)"}}, "mean_isomer_shift_mm_per_s": 0.59}, "structure": {"cell": {"a": 9.836, "c": 5.866}, "sites": [["Gd", "3d", 0.1082, 0.2992, 0], ["Gd", "3d", 0.4681, 0.4358, 0.5163], ["Al", "1a", 0, 0, 0.5871], ["Al", "1b", "1/3", "2/3", 0.7116], ["Si", "1c", "2/3", "1/3", 0.0944], ["S", "1a", 0, 0, 0.212], ["S", "1c", "2/3", "1/3", 0.7347], ["S", "3d", 0.0983, 0.5727, 0.9449], ["S", "3d", 0.183, 0.4263, 0.4818], ["S", "3d", 0.2393, 0.1476, 0.7405], ["S", "3d", 0.4399, 0.1886, 0.2378]], "relaxed_in": "r²SCAN", "starting_structure": "a guess, made by putting other elements into another crystal's structure, and relaxing or resizing it with learned potentials"}, "ground_state": {"method": "r²SCAN", "program": "dft", "energy_above_hull_meV_per_atom": 0, "magnetic_order": "ferrimagnetic", "kind_of_order_is_decided_in_this_method": false}, "notes_on_the_results": {"notes": ["No hyperfine field is given, since in our tests at Eu and Gd its contact part was 3 to 8 times the whole measured field.", "The remaining notes are on the crystal's structure and ground state.", "The magnetic order is undecided, since the lowest states are too close to rank with confidence. Its opposed Gd moments are equal, as in an antiferromagnet, and it counts as ferrimagnetic only because no symmetry relates their sites."]}, "run_times": {"this_property": ["r²SCAN single point with electric field gradients (23 atoms, 128 k-points, spin-polarised): 4.3 min on 16 vCPUs (Intel Xeon)."]}}